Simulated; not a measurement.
{"formula": "Tl3ZnMn2F9", "space_group": "P-3m1", "property": "band gap", "method": {"name": "HSE06, without phonons or spin–orbit coupling, but for the values that name the coupling", "program": "dft", "known_error": "In our tests on 44 magnetic insulators of 3d metals, HSE06 missed the measured gap, mostly an edge of absorption, by 0.7 eV on average, and was usually too wide."}, "notes": ["Excitations within a partly filled d shell can absorb light far below this gap.", "That is with the moments along c, and is only an estimate, since a magnet's band edges may be other states in the two methods.", "The remaining notes are on the crystal's structure and ground state.", "r²SCAN+U can choose the wrong magnetic order, or give one to a crystal that really has none."], "caution": "The crystal's structure or ground state is in some doubt; see the notes after the results.", "structure": {"cell": {"a": 5.94, "c": 7.28}, "sites": [["Tl", "1a", 0, 0, 0], ["Tl", "2d", "1/3", "2/3", 0.3354], ["Zn", "1b", 0, 0, 0.5], ["Mn", "2d", "1/3", "2/3", 0.8293], ["F", "3e", 0.5, 0, 0], ["F", "6i", 0.1631, 0.8369, 0.6617]], "relaxed_in": "r²SCAN+U (U = 1.7 eV on Mn)", "starting_structure": "a calculated one from the Alexandria database"}, "values": {"band_gap_eV": 4.54, "gap_type": "direct", "valence_top_at": "L", "conduction_bottom_at": "L", "least_direct_gap_eV": 4.54, "band_gap_with_spin_orbit_eV": 4.35, "sizes_of_the_largest_moments_within_atomic_spheres_μB": {"Mn": 4.27}}, "ground_state": {"method": "r²SCAN+U", "program": "dft", "energy_above_hull_meV_per_atom": 0, "band_gap_eV": 3.54, "band_gap_with_spin_orbit_eV": 3.35, "magnetic_order": "antiferromagnetic"}, "notes_on_the_results": {"notes": ["The gap with spin–orbit coupling is HSE06's, less the 0.19 eV that the coupling takes from the gap in r²SCAN+U on this structure.", "The remaining notes are on the crystal's structure and ground state.", "In rougher runs, whose k-points may differ, another magnetic order lies only 0.9 meV per Mn above the one that is given, and has a gap in r²SCAN+U that is about 0.4 eV narrower."]}, "run_times": {"this_property": ["HSE06 single point with band energies (15 atoms, 36 k-points, bands at 3 k-points, spin-polarised): 1.9 min on 16 vCPUs (Intel Xeon)."]}}